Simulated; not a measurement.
{"formula": "NiIr", "space_group": "Pnma", "property": "magnetic ground state among collinear orders", "method": {"name": "r²SCAN", "program": "dft", "known_error": "On metals of V to Ni other than oxides and halides in our tests, it told rightly whether a magnet has a net moment or is an antiferromagnet in 82 of 96, made strong magnets' net moments 14% too large on average, and gave moments to 13 of 22 that have no magnetic order. Its competing phases and elements may have used any of our builds. Put on one zero, their energies agreed within 0.13 meV per atom in nine of ten, but about one magnetic run in fifty ended in another state."}, "notes": ["The moments are spins alone, and a site's is that within a sphere whose radius is about 0.4 of its atom's shortest bond.", "The values with spin–orbit coupling rest on a further run, with no atom moved and the spins started along c. All the others leave it out.", "Moments that are too large can reverse the polarisation's sign, as they do in iron.", "In our tests r²SCAN made most magnetic metals' net moments too large, a few by over half. A weak moment can be several times too large, and even a large one may not be real."], "caution": "Some of these results are doubtful; see the notes after them.", "values": {"magnetic_order": "ferromagnetic", "kind_of_order_is_decided_in_this_method": false, "net_moment_μB_per_formula_unit": 0.54, "magnetisation_T": 0.25, "site_moments_μB": {"Ni": 0.38, "Ir": 0.19}, "spin_polarisation_at_fermi_level_percent": -13, "with_spin_orbit": {"sizes_of_spin_moments_μB": {"Ni": 0.21, "Ir": 0.1}, "net_spin_moment_μB_per_formula_unit": 0.29}, "without_it_on_the_same_k_points": {"sizes_of_spin_moments_μB": {"Ni": 0.34, "Ir": 0.16}, "net_spin_moment_μB_per_formula_unit": 0.47}, "list_of_orders": [{"order": "parallel spins", "energy_meV_per_magnetic_atom": 0}, {"order": "no moments", "energy_meV_per_magnetic_atom": 3.5}, {"order": "spins opposed in all of the Ni–Ni pairs at 2.59 Å (0.2 μB on Ni and no moment on Ir)", "energy_meV_per_magnetic_atom": 5.1}]}, "structure": {"cell": {"a": 4.527, "b": 4.272, "c": 5.15}, "sites": [["Ni", "4c", 0.0863, 0.25, 0.128], ["Ir", "4c", 0.0891, 0.25, 0.6281]], "relaxed_in": "r²SCAN", "starting_structure": "a calculated one from the Alexandria database"}, "ground_state": {"method": "r²SCAN", "program": "dft", "energy_above_hull_meV_per_atom": 64}, "notes_on_the_results": {"notes": ["By their coarse meshes of k-points, the list's energies can be several meV off.", "The polarisation is averaged over about 0.1 eV, and is negative since it favours the minority spin.", "The crystal lies 64 meV per atom above another structure of this formula, one from Alexandria in space group I4_1/amd.", "The magnetic order is undecided, since the lowest states are too close to rank with confidence. One of them has no moments, and the values are for another. DFT often gives a metal weak moments that the real one lacks, so this one's may not be real.", "This is the lowest state found from 53 collinear starts. The list's distances and energies, per Ni, are from rougher runs with fewer k-points, on the structure relaxed from parallel spins. With the two compared states relaxed and with the full k-points, the best other state lies 0.9 meV per Ni higher."]}}